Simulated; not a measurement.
{"material": "amorphous Al₀.₉Ta₀.₁O₁.₆ on 4H-SiC", "family": "amorphous insulators on GaN and silicon carbide", "design": {"channel": "4H-SiC", "host": "Al", "guest": "Ta", "share": 0.1, "nitrogen": 0}, "what": "one periodic stack of amorphous Al₀.₉Ta₀.₁O₁.₆ and 4H-SiC(0001), with two interfaces", "formula": "Al38Ta4C120H24O79Si120", "method": "Quenched from the melt with the learned potential PET-MAD, and partly relaxed in r²SCAN with the channel's inner planes held. The barriers use this stack's line-up, HSE06 edges for the channel, and dielectric-dependent PBE0 edges for the vibrating glass. The channel is two mirrored halves, whose backs are capped with hydrogen and face each other across a gap.", "check_against_measurements": {"summary": "Barriers for holes were compared with 18 photoemission values from three groups, mostly of simple oxides on GaN. A change of insulator within one group's values was 0.63 eV off, against 1.03 eV for predicting no change, but among the metal oxides alone it was hardly better than predicting no change. Barriers for electrons failed the same check (1.6 eV off, no better than no change), and oxynitrides, the interface's own dipole and the other properties are unchecked.", "properties": {"barrier for holes": {"bar": "missed, with an error in a change of 0.63 eV, where 0.5 was allowed and predicting no change gives 1.03", "least_change_taken_as_resolved": "0.65 eV"}}, "failed": {"barrier for electrons": "an error in a change of 1.63 eV, against a bar of 0.50 and 1.60 for predicting no change"}}, "known_limit": "Against 12 measured cases on GaN and SiC, ten of this method's conduction edges were within about 0.8 eV, as often high as low. MgO's was about 3 eV too low, and that of an oxide of Al and Ti 1.5 eV too high. So a change in the barrier for electrons between insulators was no better than predicting none.", "caveats": ["By our own rule, a cell is partly crystallised if its cations' strongest Bragg peak is over half a perfect crystal's. Glassy ones have 0.15 to 0.4 of it, and some lie between.", "The hybrid's gaps of these glasses can miss those of real films by about 2 eV either way. Silica's is 9.9 eV against a measured 8.9 (Afanas'ev and Stesmans, 2000), and MgO's barriers on GaN are 2.3 eV for holes and 0.1 for electrons, against a measured 1.2 and 2.8 (Supardan and colleagues, 2019)."], "against_photoemission": "This very pair wasn't compared. In the check's Al₂O₃ on 4H-SiC, the insulator's conduction edge over the channel's valence edge is 0.82 eV below one group's measured value, and the barrier for holes is 0.71 eV above one group's measured value. This design may miss by another amount.", "quench_ps": 13.8, "partly_crystallised": false, "strongest_bragg_peak_of_the_cations": 0.258, "barriers_ev": {"electrons": 0.922, "holes": 3.095}, "r2scan_gap_at_one_k_point_ev": 2.949, "largest_force_left_ev_angstrom": 0.079, "structure_from_learned_potential": {"lattice_angstrom": [[9.228, 5.328, 0.0], [-9.228, 5.328, 0.0], [0.0, 0.0, 45.034]], "sites_fractional": [["Si", 0.0031, 0.505, 0.6073], ["Si", 0.164, 0.8361, 0.6073], ["Si", 0.0001, 0.0026, 0.6082], ["Si", 0.1657, 0.3341, 0.6094], ["Si", 0.3353, 0.6686, 0.6091], ["Si", 0.3377, 0.1708, 0.6102], ["Si", 0.5027, 0.5001, 0.6073], ["Si", 0.6659, 0.8345, 0.6085], ["Si", 0.4956, 0.9947, 0.6114], ["Si", 0.6709, 0.3342, 0.6088], ["Si", 0.8355, 0.6712, 0.6083], ["Si", 0.8337, 0.17, 0.6079], ["C", 0.1685, 0.6691, 0.5943], ["C", 0.3343, 0.0025, 0.5958], ["C", 0.1698, 0.1692, 0.5954], ["C", 0.3348, 0.5004, 0.5955], ["C", 0.5003, 0.8345, 0.5947], ["C", 0.5044, 0.3348, 0.5947], ["C", 0.6674, 0.668, 0.5942], ["C", 0.8326, 0.0023, 0.5948], ["C", 0.6629, 0.1647, 0.5957], ["C", 0.8345, 0.502, 0.5949], ["C", 0.9983, 0.8355, 0.5936], ["C", 0.0013, 0.337, 0.5943], ["Si", 0.1671, 0.6669, 0.5525], ["Si", 0.3339, 0.0008, 0.5533], ["Si", 0.1675, 0.1671, 0.5532], ["Si", 0.3336, 0.5001, 0.553], ["Si", 0.5, 0.8339, 0.553], ["Si", 0.5008, 0.3333, 0.5526], ["Si", 0.6667, 0.667, 0.5524], ["Si", 0.8329, 0.0003, 0.5528], ["Si", 0.6651, 0.1657, 0.5532], ["Si", 0.8332, 0.5001, 0.5525], ["Si", 0.9995, 0.8337, 0.5523], ["Si", 0.0004, 0.334, 0.5525], ["C", 0.1667, 0.5, 0.5388], ["C", 0.3333, 0.8333, 0.5388], ["C", 0.1667, 1.0, 0.5388], ["C", 0.3333, 0.3333, 0.5388], ["C", 0.5, 0.6667, 0.5388], ["C", 0.5, 0.1667, 0.5388], ["C", 0.6667, 0.5, 0.5388], ["C", 0.8333, 0.8333, 0.5388], ["C", 0.6667, 1.0, 0.5388], ["C", 0.8333, 0.3333, 0.5388], ["C", 0.0, 0.6667, 0.5388], ["C", 0.0, 0.1667, 0.5388], ["Si", 0.1667, 0.5, 0.4967], ["Si", 0.3333, 0.8333, 0.4967], ["Si", 0.1667, 1.0, 0.4967], ["Si", 0.3333, 0.3333, 0.4967], ["Si", 0.5, 0.6667, 0.4967], ["Si", 0.5, 0.1667, 0.4967], ["Si", 0.6667, 0.5, 0.4967], ["Si", 0.8333, 0.8333, 0.4967], ["Si", 0.6667, 1.0, 0.4967], ["Si", 0.8333, 0.3333, 0.4967], ["Si", 0.0, 0.6667, 0.4967], ["Si", 0.0, 0.1667, 0.4967], ["C", 0.1667, 0.6667, 0.4827], ["C", 0.3333, 0.0, 0.4827], ["C", 0.1667, 0.1667, 0.4827], ["C", 0.3333, 0.5, 0.4827], ["C", 0.5, 0.8333, 0.4827], ["C", 0.5, 0.3333, 0.4827], ["C", 0.6667, 0.6667, 0.4827], ["C", 0.8333, 0.0, 0.4827], ["C", 0.6667, 0.1667, 0.4827], ["C", 0.8333, 0.5, 0.4827], ["C", 0.0, 0.8333, 0.4827], ["C", 0.0, 0.3333, 0.4827], ["Si", 0.1667, 0.6667, 0.4408], ["Si", 0.3333, 0.0, 0.4408], ["Si", 0.1667, 0.1667, 0.4408], ["Si", 0.3333, 0.5, 0.4408], ["Si", 0.5, 0.8333, 0.4408], ["Si", 0.5, 0.3333, 0.4408], ["Si", 0.6667, 0.6667, 0.4408], ["Si", 0.8333, 0.0, 0.4408], ["Si", 0.6667, 0.1667, 0.4408], ["Si", 0.8333, 0.5, 0.4408], ["Si", 0.0, 0.8333, 0.4408], ["Si", 0.0, 0.3333, 0.4408], ["C", 1.0, 0.5, 0.4269], ["C", 0.1667, 0.8333, 0.4269], ["C", 0.0, 0.0, 0.4269], ["C", 0.1667, 0.3333, 0.4269], ["C", 0.3333, 0.6667, 0.4269], ["C", 0.3333, 0.1667, 0.4269], ["C", 0.5, 0.5, 0.4269], ["C", 0.6667, 0.8333, 0.4269], ["C", 0.5, 1.0, 0.4269], ["C", 0.6667, 0.3333, 0.4269], ["C", 0.8333, 0.6667, 0.4269], ["C", 0.8333, 0.1667, 0.4269], ["Si", 1.0, 0.5, 0.3849], ["Si", 0.1667, 0.8333, 0.3849], ["Si", 0.0, 0.0, 0.3849], ["Si", 0.1667, 0.3333, 0.3849], ["Si", 0.3333, 0.6667, 0.3849], ["Si", 0.3333, 0.1667, 0.3849], ["Si", 0.5, 0.5, 0.3849], ["Si", 0.6667, 0.8333, 0.3849], ["Si", 0.5, 1.0, 0.3849], ["Si", 0.6667, 0.3333, 0.3849], ["Si", 0.8333, 0.6667, 0.3849], ["Si", 0.8333, 0.1667, 0.3849], ["C", 0.1667, 0.6667, 0.3709], ["C", 0.3333, 0.0, 0.3709], ["C", 0.1667, 0.1667, 0.3709], ["C", 0.3333, 0.5, 0.3709], ["C", 0.5, 0.8333, 0.3709], ["C", 0.5, 0.3333, 0.3709], ["C", 0.6667, 0.6667, 0.3709], ["C", 0.8333, 0.0, 0.3709], ["C", 0.6667, 0.1667, 0.3709], ["C", 0.8333, 0.5, 0.3709], ["C", 0.0, 0.8333, 0.3709], ["C", 0.0, 0.3333, 0.3709], ["H", 0.1667, 0.6667, 0.3471], ["H", 0.3333, 0.0, 0.3471], ["H", 0.1667, 0.1667, 0.3471], ["H", 0.3333, 0.5, 0.3471], ["H", 0.5, 0.8333, 0.3471], ["H", 0.5, 0.3333, 0.3471], ["H", 0.6667, 0.6667, 0.3471], ["H", 0.8333, 0.0, 0.3471], ["H", 0.6667, 0.1667, 0.3471], ["H", 0.8333, 0.5, 0.3471], ["H", 0.0, 0.8333, 0.3471], ["H", 0.0, 0.3333, 0.3471], ["Si", 0.0006, 0.5075, 0.9999], ["Si", 0.1668, 0.8376, 0.9999], ["Si", 0.0007, 0.0052, 0.0005], ["Si", 0.1713, 0.3437, 0.9987], ["Si", 0.3355, 0.6741, 0.0], ["Si", 0.3283, 0.1651, 0.9982], ["Si", 0.5003, 0.5051, 0.9999], ["Si", 0.6693, 0.8369, 0.9997], ["Si", 0.5051, 0.0073, 0.0009], ["Si", 0.6634, 0.3358, 0.0003], ["Si", 0.8334, 0.674, 0.0011], ["Si", 0.8333, 0.1729, 0.9993], ["C", 0.168, 0.6715, 0.0138], ["C", 0.3353, 0.0028, 0.0134], ["C", 0.1664, 0.1733, 0.0131], ["C", 0.3345, 0.5071, 0.0141], ["C", 0.5034, 0.8383, 0.0135], ["C", 0.4956, 0.3345, 0.0132], ["C", 0.6667, 0.6713, 0.0143], ["C", 0.8336, 0.0043, 0.0132], ["C", 0.6683, 0.1715, 0.0151], ["C", 0.8329, 0.5048, 0.0134], ["C", 0.002, 0.8392, 0.0148], ["C", 0.0021, 0.3396, 0.0126], ["Si", 0.1669, 0.6674, 0.0559], ["Si", 0.3338, 0.0008, 0.0557], ["Si", 0.1669, 0.1682, 0.0554], ["Si", 0.3332, 0.5009, 0.0558], ["Si", 0.5007, 0.8339, 0.0559], ["Si", 0.4986, 0.333, 0.0554], ["Si", 0.6666, 0.6676, 0.0561], ["Si", 0.8332, 0.0005, 0.0557], ["Si", 0.6668, 0.1673, 0.0563], ["Si", 0.8334, 0.5007, 0.0557], ["Si", 0.0006, 0.8344, 0.0562], ["Si", 0.0005, 0.3344, 0.0554], ["C", 0.1667, 0.5, 0.0698], ["C", 0.3333, 0.8333, 0.0698], ["C", 0.1667, 1.0, 0.0698], ["C", 0.3333, 0.3333, 0.0698], ["C", 0.5, 0.6667, 0.0698], ["C", 0.5, 0.1667, 0.0698], ["C", 0.6667, 0.5, 0.0698], ["C", 0.8333, 0.8333, 0.0698], ["C", 0.6667, 1.0, 0.0698], ["C", 0.8333, 0.3333, 0.0698], ["C", 0.0, 0.6667, 0.0698], ["C", 0.0, 0.1667, 0.0698], ["Si", 0.1667, 0.5, 0.1118], ["Si", 0.3333, 0.8333, 0.1118], ["Si", 0.1667, 1.0, 0.1118], ["Si", 0.3333, 0.3333, 0.1118], ["Si", 0.5, 0.6667, 0.1118], ["Si", 0.5, 0.1667, 0.1118], ["Si", 0.6667, 0.5, 0.1118], ["Si", 0.8333, 0.8333, 0.1118], ["Si", 0.6667, 1.0, 0.1118], ["Si", 0.8333, 0.3333, 0.1118], ["Si", 0.0, 0.6667, 0.1118], ["Si", 0.0, 0.1667, 0.1118], ["C", 0.1667, 0.6667, 0.1258], ["C", 0.3333, 0.0, 0.1258], ["C", 0.1667, 0.1667, 0.1258], ["C", 0.3333, 0.5, 0.1258], ["C", 0.5, 0.8333, 0.1258], ["C", 0.5, 0.3333, 0.1258], ["C", 0.6667, 0.6667, 0.1258], ["C", 0.8333, 0.0, 0.1258], ["C", 0.6667, 0.1667, 0.1258], ["C", 0.8333, 0.5, 0.1258], ["C", 0.0, 0.8333, 0.1258], ["C", 0.0, 0.3333, 0.1258], ["Si", 0.1667, 0.6667, 0.1677], ["Si", 0.3333, 0.0, 0.1677], ["Si", 0.1667, 0.1667, 0.1677], ["Si", 0.3333, 0.5, 0.1677], ["Si", 0.5, 0.8333, 0.1677], ["Si", 0.5, 0.3333, 0.1677], ["Si", 0.6667, 0.6667, 0.1677], ["Si", 0.8333, 0.0, 0.1677], ["Si", 0.6667, 0.1667, 0.1677], ["Si", 0.8333, 0.5, 0.1677], ["Si", 0.0, 0.8333, 0.1677], ["Si", 0.0, 0.3333, 0.1677], ["C", 1.0, 0.5, 0.1816], ["C", 0.1667, 0.8333, 0.1816], ["C", 0.0, 0.0, 0.1816], ["C", 0.1667, 0.3333, 0.1816], ["C", 0.3333, 0.6667, 0.1816], ["C", 0.3333, 0.1667, 0.1816], ["C", 0.5, 0.5, 0.1816], ["C", 0.6667, 0.8333, 0.1816], ["C", 0.5, 1.0, 0.1816], ["C", 0.6667, 0.3333, 0.1816], ["C", 0.8333, 0.6667, 0.1816], ["C", 0.8333, 0.1667, 0.1816], ["Si", 1.0, 0.5, 0.2236], ["Si", 0.1667, 0.8333, 0.2236], ["Si", 0.0, 0.0, 0.2236], ["Si", 0.1667, 0.3333, 0.2236], ["Si", 0.3333, 0.6667, 0.2236], ["Si", 0.3333, 0.1667, 0.2236], ["Si", 0.5, 0.5, 0.2236], ["Si", 0.6667, 0.8333, 0.2236], ["Si", 0.5, 1.0, 0.2236], ["Si", 0.6667, 0.3333, 0.2236], ["Si", 0.8333, 0.6667, 0.2236], ["Si", 0.8333, 0.1667, 0.2236], ["C", 0.1667, 0.6667, 0.2376], ["C", 0.3333, 0.0, 0.2376], ["C", 0.1667, 0.1667, 0.2376], ["C", 0.3333, 0.5, 0.2376], ["C", 0.5, 0.8333, 0.2376], ["C", 0.5, 0.3333, 0.2376], ["C", 0.6667, 0.6667, 0.2376], ["C", 0.8333, 0.0, 0.2376], ["C", 0.6667, 0.1667, 0.2376], ["C", 0.8333, 0.5, 0.2376], ["C", 0.0, 0.8333, 0.2376], ["C", 0.0, 0.3333, 0.2376], ["H", 0.1667, 0.6667, 0.2614], ["H", 0.3333, 0.0, 0.2614], ["H", 0.1667, 0.1667, 0.2614], ["H", 0.3333, 0.5, 0.2614], ["H", 0.5, 0.8333, 0.2614], ["H", 0.5, 0.3333, 0.2614], ["H", 0.6667, 0.6667, 0.2614], ["H", 0.8333, 0.0, 0.2614], ["H", 0.6667, 0.1667, 0.2614], ["H", 0.8333, 0.5, 0.2614], ["H", 0.0, 0.8333, 0.2614], ["H", 0.0, 0.3333, 0.2614], ["O", 0.145, 0.8265, 0.6428], ["Ta", 0.4928, 0.1937, 0.7277], ["O", 0.1728, 0.0453, 0.9036], ["O", 0.9727, 0.9094, 0.702], ["O", 0.8213, 0.1766, 0.9636], ["O", 0.7277, 0.7958, 0.813], ["Al", 0.0656, 0.6831, 0.6665], ["O", 0.818, 0.5363, 0.917], ["O", 0.6548, 0.3185, 0.9649], ["O", 0.9947, 0.9946, 0.9635], ["Al", 0.1499, 0.9864, 0.9431], ["O", 0.9333, 0.0932, 0.7957], ["Al", 0.0783, 0.4848, 0.7631], ["O", 0.4516, 0.0876, 0.763], ["O", 0.1979, 0.5353, 0.7928], ["Al", 0.6462, 0.9905, 0.7117], ["Al", 0.8594, 0.7259, 0.7099], ["O", 0.6615, 0.8157, 0.6448], ["Al", 0.3432, 0.1861, 0.8905], ["Al", 0.6761, 0.1871, 0.9475], ["Al", 0.3778, 0.5371, 0.7883], ["O", 0.4648, 0.5731, 0.7492], ["O", 0.772, 0.5466, 0.801], ["O", 0.3332, 0.6726, 0.6449], ["O", 0.4869, 0.9693, 0.8384], ["O", 0.9911, 0.5116, 0.6456], ["O", 0.1553, 0.3353, 0.6449], ["O", 0.8377, 0.192, 0.6435], ["O", 0.7853, 0.6635, 0.7455], ["Al", 0.3887, 0.8153, 0.6701], ["O", 0.0127, 0.3522, 0.9102], ["O", 0.0127, 0.53, 0.963], ["O", 0.3678, 0.1983, 0.6459], ["O", 0.3206, 0.5315, 0.9163], ["O", 0.1914, 0.3731, 0.962], ["O", 0.9537, 0.9724, 0.8528], ["Al", 0.8445, 0.8475, 0.9423], ["Al", 0.2702, 0.706, 0.813], ["Al", 0.809, 0.5647, 0.88], ["O", 0.491, 0.8148, 0.7047], ["O", 0.1173, 0.6458, 0.9124], ["O", 0.3125, 0.4916, 0.6959], ["Al", 0.6723, 0.6107, 0.8235], ["O", 0.4407, 0.0969, 0.8827], ["Al", 0.8573, 0.3074, 0.8892], ["O", 0.9653, 0.3485, 0.6937], ["O", 0.9981, 0.5952, 0.7593], ["O", 0.8482, 0.9209, 0.9056], ["Al", 0.3759, 0.6283, 0.7212], ["Al", 0.9477, 0.0285, 0.6776], ["O", 0.9939, 0.8394, 0.7936], ["Al", 0.7936, 0.1325, 0.7801], ["Ta", 0.5661, 0.0266, 0.8784], ["Al", 0.5984, 0.5267, 0.7317], ["O", 0.3278, 0.2602, 0.8559], ["O", 0.8118, 0.3045, 0.7831], ["Al", 0.9156, 0.9299, 0.8141], ["O", 0.498, 0.4904, 0.8089], ["Al", 0.5934, 0.8614, 0.8219], ["O", 0.513, 0.8943, 0.9098], ["O", 0.6787, 0.6571, 0.6975], ["Al", 0.5173, 0.3401, 0.6631], ["Al", 0.9265, 0.1979, 0.7183], ["O", 0.4996, 0.5153, 0.9645], ["Al", 0.1241, 0.7045, 0.7256], ["Al", 0.4701, 0.0292, 0.8012], ["Al", 0.074, 0.639, 0.8727], ["Ta", 0.3764, 0.2729, 0.8176], ["Al", 0.8552, 0.3398, 0.6624], ["O", 0.6702, 0.8379, 0.9613], ["O", 0.8273, 0.6719, 0.6451], ["O", 0.5941, 0.3753, 0.7546], ["Ta", 0.1502, 0.5038, 0.9319], ["O", 0.9026, 0.4652, 0.8684], ["O", 0.2044, 0.6786, 0.8478], ["O", 0.2944, 0.1341, 0.963], ["O", 0.2878, 0.864, 0.7945], ["O", 0.5278, 0.0083, 0.9635], ["O", 0.5267, 0.4987, 0.6452], ["Al", 0.6692, 0.669, 0.659], ["O", 0.7731, 0.082, 0.7423], ["O", 0.3465, 0.6954, 0.9631], ["O", 0.5959, 0.1256, 0.7067], ["O", 0.2509, 0.0828, 0.8066], ["O", 0.129, 0.0802, 0.757], ["O", 0.8369, 0.6912, 0.965], ["O", 0.9621, 0.6452, 0.6998], ["O", 0.1436, 0.8667, 0.7412], ["O", 0.0761, 0.1831, 0.7], ["O", 0.2171, 0.6117, 0.7376], ["O", 0.1546, 0.8371, 0.9637], ["Al", 0.8147, 0.9852, 0.8725], ["O", 0.26, 0.331, 0.7915], ["Al", 0.0967, 0.2048, 0.7746], ["Al", 0.3763, 0.4244, 0.9368], ["O", 0.979, 0.7374, 0.8707], ["O", 0.4397, 0.7093, 0.8078], ["O", 0.5451, 0.3756, 0.7018], ["O", 0.6389, 0.88, 0.8598], ["O", 0.6779, 0.5674, 0.8593], ["Al", 0.1522, 0.3613, 0.6821], ["Al", 0.137, 0.0161, 0.7221], ["Al", 0.0043, 0.9012, 0.8875], ["O", 0.5411, 0.2394, 0.8113], ["O", 0.8035, 0.0409, 0.6916], ["O", 0.3146, 0.1114, 0.7095], ["O", 0.4131, 0.3218, 0.915], ["O", 0.9915, 0.8245, 0.9248], ["O", 0.9953, 0.0035, 0.6437], ["Al", 0.9634, 0.6532, 0.939], ["O", 0.2228, 0.7519, 0.6901], ["O", 0.691, 0.2015, 0.9091], ["Al", 0.8968, 0.6683, 0.775], ["O", 0.628, 0.0017, 0.7948], ["Al", 0.5067, 0.8421, 0.9464], ["Al", 0.1801, 0.9423, 0.779], ["Al", 0.6886, 0.3642, 0.7878], ["O", 0.4824, 0.9717, 0.6476], ["O", 0.7962, 0.1421, 0.8686], ["O", 0.0359, 0.3031, 0.7518], ["O", 0.6825, 0.3407, 0.6479]]}, "structure_after_r2scan": {"lattice_angstrom": [[9.228, 5.328, 0.0], [-9.228, 5.328, 0.0], [0.0, 0.0, 45.034]], "sites_fractional": [["Si", 0.002, 0.5019, 0.6071], ["Si", 0.163, 0.8331, 0.6075], ["Si", 0.9998, 0.0001, 0.6081], ["Si", 0.1645, 0.3314, 0.6091], ["Si", 0.3342, 0.6658, 0.6089], ["Si", 0.3364, 0.168, 0.6101], ["Si", 0.5015, 0.4972, 0.6073], ["Si", 0.6647, 0.8313, 0.6086], ["Si", 0.4947, 0.9918, 0.6113], ["Si", 0.6701, 0.3318, 0.6087], ["Si", 0.8347, 0.6688, 0.6083], ["Si", 0.8324, 0.1672, 0.608], ["C", 0.1676, 0.6666, 0.5943], ["C", 0.3331, 0.9998, 0.5959], ["C", 0.1688, 0.167, 0.5953], ["C", 0.334, 0.498, 0.5955], ["C", 0.4997, 0.8321, 0.5947], ["C", 0.5035, 0.3325, 0.5947], ["C", 0.6664, 0.6654, 0.5942], ["C", 0.8318, 0.9998, 0.595], ["C", 0.662, 0.1624, 0.5957], ["C", 0.834, 0.5001, 0.5949], ["C", 0.9981, 0.8335, 0.5937], ["C", 0.0002, 0.3344, 0.5942], ["Si", 0.1669, 0.6664, 0.5525], ["Si", 0.3335, 0.0002, 0.5534], ["Si", 0.1674, 0.1666, 0.5532], ["Si", 0.3335, 0.4997, 0.553], ["Si", 0.5, 0.8335, 0.553], ["Si", 0.5008, 0.3329, 0.5526], ["Si", 0.6666, 0.6666, 0.5525], ["Si", 0.8326, 0.9998, 0.5529], ["Si", 0.6648, 0.1652, 0.5532], ["Si", 0.8331, 0.4998, 0.5526], ["Si", 0.9994, 0.8333, 0.5524], ["Si", 0.0003, 0.3336, 0.5525], ["C", 0.1667, 0.5, 0.5388], ["C", 0.3333, 0.8333, 0.5388], ["C", 0.1667, 1.0, 0.5388], ["C", 0.3333, 0.3333, 0.5388], ["C", 0.5, 0.6667, 0.5388], ["C", 0.5, 0.1667, 0.5388], ["C", 0.6667, 0.5, 0.5388], ["C", 0.8333, 0.8333, 0.5388], ["C", 0.6667, 1.0, 0.5388], ["C", 0.8333, 0.3333, 0.5388], ["C", 0.0, 0.6667, 0.5388], ["C", 0.0, 0.1667, 0.5388], ["Si", 0.1667, 0.5, 0.4967], ["Si", 0.3333, 0.8333, 0.4967], ["Si", 0.1667, 1.0, 0.4967], ["Si", 0.3333, 0.3333, 0.4967], ["Si", 0.5, 0.6667, 0.4967], ["Si", 0.5, 0.1667, 0.4967], ["Si", 0.6667, 0.5, 0.4967], ["Si", 0.8333, 0.8333, 0.4967], ["Si", 0.6667, 1.0, 0.4967], ["Si", 0.8333, 0.3333, 0.4967], ["Si", 0.0, 0.6667, 0.4967], ["Si", 0.0, 0.1667, 0.4967], ["C", 0.1667, 0.6667, 0.4827], ["C", 0.3333, 0.0, 0.4827], ["C", 0.1667, 0.1667, 0.4827], ["C", 0.3333, 0.5, 0.4827], ["C", 0.5, 0.8333, 0.4827], ["C", 0.5, 0.3333, 0.4827], ["C", 0.6667, 0.6667, 0.4827], ["C", 0.8333, 0.0, 0.4827], ["C", 0.6667, 0.1667, 0.4827], ["C", 0.8333, 0.5, 0.4827], ["C", 0.0, 0.8333, 0.4827], ["C", 0.0, 0.3333, 0.4827], ["Si", 0.1667, 0.6667, 0.4408], ["Si", 0.3333, 0.0, 0.4408], ["Si", 0.1667, 0.1667, 0.4408], ["Si", 0.3333, 0.5, 0.4408], ["Si", 0.5, 0.8333, 0.4408], ["Si", 0.5, 0.3333, 0.4408], ["Si", 0.6667, 0.6667, 0.4408], ["Si", 0.8333, 0.0, 0.4408], ["Si", 0.6667, 0.1667, 0.4408], ["Si", 0.8333, 0.5, 0.4408], ["Si", 0.0, 0.8333, 0.4408], ["Si", 0.0, 0.3333, 0.4408], ["C", 1.0, 0.5, 0.4269], ["C", 0.1667, 0.8333, 0.4269], ["C", 0.0, 0.0, 0.4269], ["C", 0.1667, 0.3333, 0.4269], ["C", 0.3333, 0.6667, 0.4269], ["C", 0.3333, 0.1667, 0.4269], ["C", 0.5, 0.5, 0.4269], ["C", 0.6667, 0.8333, 0.4269], ["C", 0.5, 1.0, 0.4269], ["C", 0.6667, 0.3333, 0.4269], ["C", 0.8333, 0.6667, 0.4269], ["C", 0.8333, 0.1667, 0.4269], ["Si", 1.0, 0.5, 0.3849], ["Si", 0.1667, 0.8333, 0.3849], ["Si", 0.0, 0.0, 0.3849], ["Si", 0.1667, 0.3333, 0.3849], ["Si", 0.3333, 0.6667, 0.3849], ["Si", 0.3333, 0.1667, 0.3849], ["Si", 0.5, 0.5, 0.3849], ["Si", 0.6667, 0.8333, 0.3849], ["Si", 0.5, 1.0, 0.3849], ["Si", 0.6667, 0.3333, 0.3849], ["Si", 0.8333, 0.6667, 0.3849], ["Si", 0.8333, 0.1667, 0.3849], ["C", 0.1667, 0.6667, 0.3709], ["C", 0.3333, 0.0, 0.3709], ["C", 0.1667, 0.1667, 0.3709], ["C", 0.3333, 0.5, 0.3709], ["C", 0.5, 0.8333, 0.3709], ["C", 0.5, 0.3333, 0.3709], ["C", 0.6667, 0.6667, 0.3709], ["C", 0.8333, 0.0, 0.3709], ["C", 0.6667, 0.1667, 0.3709], ["C", 0.8333, 0.5, 0.3709], ["C", 0.0, 0.8333, 0.3709], ["C", 0.0, 0.3333, 0.3709], ["H", 0.1667, 0.6667, 0.3471], ["H", 0.3333, 0.0, 0.3471], ["H", 0.1667, 0.1667, 0.3471], ["H", 0.3333, 0.5, 0.3471], ["H", 0.5, 0.8333, 0.3471], ["H", 0.5, 0.3333, 0.3471], ["H", 0.6667, 0.6667, 0.3471], ["H", 0.8333, 0.0, 0.3471], ["H", 0.6667, 0.1667, 0.3471], ["H", 0.8333, 0.5, 0.3471], ["H", 0.0, 0.8333, 0.3471], ["H", 0.0, 0.3333, 0.3471], ["Si", 0.0001, 0.5035, 0.0], ["Si", 0.166, 0.8335, 0.0001], ["Si", 0.9995, 0.001, 0.0004], ["Si", 0.1704, 0.3391, 0.9991], ["Si", 0.3343, 0.6698, 0.0002], ["Si", 0.3271, 0.1609, 0.9982], ["Si", 0.4992, 0.5007, 0.9998], ["Si", 0.6685, 0.8332, 0.9999], ["Si", 0.5037, 0.0031, 0.001], ["Si", 0.6621, 0.3316, 0.0], ["Si", 0.8322, 0.6693, 0.0013], ["Si", 0.8327, 0.1694, 0.9994], ["C", 0.1671, 0.6679, 0.0139], ["C", 0.3347, 0.9995, 0.0134], ["C", 0.1654, 0.1694, 0.0131], ["C", 0.3339, 0.5035, 0.014], ["C", 0.5024, 0.8348, 0.0135], ["C", 0.4951, 0.3312, 0.0131], ["C", 0.6656, 0.6676, 0.0142], ["C", 0.8331, 0.0013, 0.0131], ["C", 0.6673, 0.168, 0.015], ["C", 0.832, 0.5009, 0.0133], ["C", 0.0008, 0.8355, 0.0148], ["C", 0.0014, 0.3361, 0.0126], ["Si", 0.1667, 0.6668, 0.0559], ["Si", 0.3338, 0.0002, 0.0556], ["Si", 0.1666, 0.1675, 0.0554], ["Si", 0.3331, 0.5004, 0.0558], ["Si", 0.5007, 0.8334, 0.0559], ["Si", 0.4984, 0.3322, 0.0553], ["Si", 0.6663, 0.6669, 0.056], ["Si", 0.8331, 0.0, 0.0556], ["Si", 0.6665, 0.1667, 0.0562], ["Si", 0.8331, 0.5, 0.0557], ["Si", 0.0004, 0.8338, 0.0561], ["Si", 0.0004, 0.3338, 0.0553], ["C", 0.1667, 0.5, 0.0698], ["C", 0.3333, 0.8333, 0.0698], ["C", 0.1667, 1.0, 0.0698], ["C", 0.3333, 0.3333, 0.0698], ["C", 0.5, 0.6667, 0.0698], ["C", 0.5, 0.1667, 0.0698], ["C", 0.6667, 0.5, 0.0698], ["C", 0.8333, 0.8333, 0.0698], ["C", 0.6667, 1.0, 0.0698], ["C", 0.8333, 0.3333, 0.0698], ["C", 0.0, 0.6667, 0.0698], ["C", 0.0, 0.1667, 0.0698], ["Si", 0.1667, 0.5, 0.1118], ["Si", 0.3333, 0.8333, 0.1118], ["Si", 0.1667, 1.0, 0.1118], ["Si", 0.3333, 0.3333, 0.1118], ["Si", 0.5, 0.6667, 0.1118], ["Si", 0.5, 0.1667, 0.1118], ["Si", 0.6667, 0.5, 0.1118], ["Si", 0.8333, 0.8333, 0.1118], ["Si", 0.6667, 1.0, 0.1118], ["Si", 0.8333, 0.3333, 0.1118], ["Si", 0.0, 0.6667, 0.1118], ["Si", 0.0, 0.1667, 0.1118], ["C", 0.1667, 0.6667, 0.1258], ["C", 0.3333, 0.0, 0.1258], ["C", 0.1667, 0.1667, 0.1258], ["C", 0.3333, 0.5, 0.1258], ["C", 0.5, 0.8333, 0.1258], ["C", 0.5, 0.3333, 0.1258], ["C", 0.6667, 0.6667, 0.1258], ["C", 0.8333, 0.0, 0.1258], ["C", 0.6667, 0.1667, 0.1258], ["C", 0.8333, 0.5, 0.1258], ["C", 0.0, 0.8333, 0.1258], ["C", 0.0, 0.3333, 0.1258], ["Si", 0.1667, 0.6667, 0.1677], ["Si", 0.3333, 0.0, 0.1677], ["Si", 0.1667, 0.1667, 0.1677], ["Si", 0.3333, 0.5, 0.1677], ["Si", 0.5, 0.8333, 0.1677], ["Si", 0.5, 0.3333, 0.1677], ["Si", 0.6667, 0.6667, 0.1677], ["Si", 0.8333, 0.0, 0.1677], ["Si", 0.6667, 0.1667, 0.1677], ["Si", 0.8333, 0.5, 0.1677], ["Si", 0.0, 0.8333, 0.1677], ["Si", 0.0, 0.3333, 0.1677], ["C", 1.0, 0.5, 0.1816], ["C", 0.1667, 0.8333, 0.1816], ["C", 0.0, 0.0, 0.1816], ["C", 0.1667, 0.3333, 0.1816], ["C", 0.3333, 0.6667, 0.1816], ["C", 0.3333, 0.1667, 0.1816], ["C", 0.5, 0.5, 0.1816], ["C", 0.6667, 0.8333, 0.1816], ["C", 0.5, 1.0, 0.1816], ["C", 0.6667, 0.3333, 0.1816], ["C", 0.8333, 0.6667, 0.1816], ["C", 0.8333, 0.1667, 0.1816], ["Si", 1.0, 0.5, 0.2236], ["Si", 0.1667, 0.8333, 0.2236], ["Si", 0.0, 0.0, 0.2236], ["Si", 0.1667, 0.3333, 0.2236], ["Si", 0.3333, 0.6667, 0.2236], ["Si", 0.3333, 0.1667, 0.2236], ["Si", 0.5, 0.5, 0.2236], ["Si", 0.6667, 0.8333, 0.2236], ["Si", 0.5, 1.0, 0.2236], ["Si", 0.6667, 0.3333, 0.2236], ["Si", 0.8333, 0.6667, 0.2236], ["Si", 0.8333, 0.1667, 0.2236], ["C", 0.1667, 0.6667, 0.2376], ["C", 0.3333, 0.0, 0.2376], ["C", 0.1667, 0.1667, 0.2376], ["C", 0.3333, 0.5, 0.2376], ["C", 0.5, 0.8333, 0.2376], ["C", 0.5, 0.3333, 0.2376], ["C", 0.6667, 0.6667, 0.2376], ["C", 0.8333, 0.0, 0.2376], ["C", 0.6667, 0.1667, 0.2376], ["C", 0.8333, 0.5, 0.2376], ["C", 0.0, 0.8333, 0.2376], ["C", 0.0, 0.3333, 0.2376], ["H", 0.1667, 0.6667, 0.2614], ["H", 0.3333, 0.0, 0.2614], ["H", 0.1667, 0.1667, 0.2614], ["H", 0.3333, 0.5, 0.2614], ["H", 0.5, 0.8333, 0.2614], ["H", 0.5, 0.3333, 0.2614], ["H", 0.6667, 0.6667, 0.2614], ["H", 0.8333, 0.0, 0.2614], ["H", 0.6667, 0.1667, 0.2614], ["H", 0.8333, 0.5, 0.2614], ["H", 0.0, 0.8333, 0.2614], ["H", 0.0, 0.3333, 0.2614], ["O", 0.1443, 0.8201, 0.643], ["Ta", 0.4954, 0.1805, 0.7278], ["O", 0.1715, 0.0314, 0.9034], ["O", 0.9752, 0.8973, 0.7021], ["O", 0.8207, 0.1725, 0.9636], ["O", 0.7255, 0.7758, 0.8137], ["Al", 0.0691, 0.6762, 0.6664], ["O", 0.8172, 0.5221, 0.9176], ["O", 0.6526, 0.3115, 0.9647], ["O", 0.9925, 0.9862, 0.9633], ["Al", 0.1479, 0.9774, 0.9434], ["O", 0.9311, 0.0732, 0.7954], ["Al", 0.0811, 0.47, 0.7624], ["O", 0.4579, 0.073, 0.7627], ["O", 0.1987, 0.5193, 0.7923], ["Al", 0.6488, 0.9789, 0.7113], ["Al", 0.8587, 0.7126, 0.7096], ["O", 0.6576, 0.8091, 0.6448], ["Al", 0.3414, 0.1733, 0.8906], ["Al", 0.6741, 0.1798, 0.9477], ["Al", 0.3772, 0.5195, 0.7883], ["O", 0.4644, 0.5588, 0.7491], ["O", 0.7702, 0.5275, 0.8009], ["O", 0.3311, 0.6677, 0.6447], ["O", 0.4841, 0.9529, 0.8387], ["O", 0.9906, 0.5056, 0.6456], ["O", 0.1529, 0.3297, 0.6446], ["O", 0.8348, 0.1878, 0.6435], ["O", 0.7856, 0.6464, 0.7452], ["Al", 0.39, 0.81, 0.6698], ["O", 0.012, 0.3393, 0.9106], ["O", 0.0124, 0.5235, 0.963], ["O", 0.3662, 0.194, 0.6459], ["O", 0.318, 0.5197, 0.9161], ["O", 0.1903, 0.3647, 0.9621], ["O", 0.9517, 0.9561, 0.8528], ["Al", 0.8422, 0.8379, 0.9427], ["Al", 0.2686, 0.6882, 0.8127], ["Al", 0.8047, 0.5468, 0.8807], ["O", 0.4922, 0.8043, 0.7043], ["O", 0.1172, 0.6349, 0.9117], ["O", 0.3147, 0.4804, 0.6955], ["Al", 0.6704, 0.5901, 0.8236], ["O", 0.4406, 0.0858, 0.8826], ["Al", 0.8562, 0.2921, 0.8896], ["O", 0.9642, 0.339, 0.694], ["O", 0.9962, 0.5759, 0.7588], ["O", 0.8463, 0.9079, 0.9057], ["Al", 0.3785, 0.6167, 0.7208], ["Al", 0.9529, 0.0191, 0.6779], ["O", 0.9908, 0.8191, 0.7938], ["Al", 0.7907, 0.1125, 0.7801], ["Ta", 0.5645, 0.0129, 0.8786], ["Al", 0.5978, 0.5121, 0.7316], ["O", 0.3222, 0.2427, 0.8557], ["O", 0.8055, 0.2823, 0.7834], ["Al", 0.9129, 0.9106, 0.8141], ["O", 0.4967, 0.4723, 0.8087], ["Al", 0.5911, 0.8423, 0.8226], ["O", 0.5091, 0.8804, 0.9098], ["O", 0.6782, 0.6469, 0.6976], ["Al", 0.516, 0.3346, 0.663], ["Al", 0.9261, 0.1863, 0.7181], ["O", 0.4967, 0.5065, 0.9643], ["Al", 0.1231, 0.6884, 0.7254], ["Al", 0.4699, 0.0118, 0.8012], ["Al", 0.0693, 0.6228, 0.8725], ["Ta", 0.3736, 0.2549, 0.8175], ["Al", 0.8551, 0.335, 0.6627], ["O", 0.669, 0.832, 0.9613], ["O", 0.8254, 0.6687, 0.645], ["O", 0.5925, 0.3599, 0.7548], ["Ta", 0.1489, 0.4945, 0.9318], ["O", 0.8985, 0.4484, 0.8687], ["O", 0.1963, 0.6584, 0.847], ["O", 0.291, 0.1281, 0.9631], ["O", 0.2878, 0.8475, 0.7944], ["O", 0.5264, 0.0019, 0.9634], ["O", 0.5262, 0.494, 0.6451], ["Al", 0.6676, 0.664, 0.6591], ["O", 0.7733, 0.0668, 0.7421], ["O", 0.345, 0.6892, 0.9631], ["O", 0.602, 0.1171, 0.7065], ["O", 0.2484, 0.0647, 0.8065], ["O", 0.1278, 0.0627, 0.757], ["O", 0.8343, 0.6829, 0.965], ["O", 0.9626, 0.6329, 0.6996], ["O", 0.1436, 0.8493, 0.7417], ["O", 0.0777, 0.1754, 0.6998], ["O", 0.2175, 0.5971, 0.7368], ["O", 0.154, 0.8306, 0.9638], ["Al", 0.814, 0.971, 0.8725], ["O", 0.2584, 0.3135, 0.7911], ["Al", 0.0947, 0.187, 0.7744], ["Al", 0.3704, 0.4114, 0.9374], ["O", 0.9737, 0.7207, 0.8709], ["O", 0.4378, 0.6905, 0.8086], ["O", 0.5443, 0.3637, 0.702], ["O", 0.6379, 0.8655, 0.8603], ["O", 0.673, 0.5435, 0.8593], ["Al", 0.1528, 0.3522, 0.6818], ["Al", 0.1389, 0.9979, 0.7226], ["Al", 0.0021, 0.8859, 0.8878], ["O", 0.5381, 0.2211, 0.8115], ["O", 0.8064, 0.029, 0.6914], ["O", 0.316, 0.096, 0.71], ["O", 0.4071, 0.3112, 0.9146], ["O", 0.9892, 0.8128, 0.9249], ["O", 0.9974, 0.9982, 0.6436], ["Al", 0.9599, 0.6425, 0.9397], ["O", 0.2246, 0.7447, 0.6903], ["O", 0.6891, 0.1879, 0.9092], ["Al", 0.8948, 0.648, 0.7748], ["O", 0.6266, 0.9808, 0.7952], ["Al", 0.5047, 0.8347, 0.9469], ["Al", 0.1767, 0.923, 0.7795], ["Al", 0.685, 0.3444, 0.7879], ["O", 0.4808, 0.9668, 0.6475], ["O", 0.7948, 0.1278, 0.8688], ["O", 0.0355, 0.2876, 0.7518], ["O", 0.6815, 0.3371, 0.6479]]}, "definitions": "The barrier for holes is the channel's valence edge less the insulator's, and that for electrons is the insulator's conduction edge less the channel's. By our own rule, the glass's valence edge passes over one filled level for every 20 anions, which in oxides usually puts it 0.2 to 0.7 eV under the highest, and with nitrogen can put it further. Its conduction edge passes over up to as many empty levels that are spread over fewer than ten atoms.", "run_times": ["r²SCAN and HSE06 on the channel's crystal (8 atoms): 8 s on 16 vCPUs (Intel Xeon).", "melt, quench and vibrations of the glass with PET-MAD, 6 runs (120 atoms): 1,662 to 2,682 s each on 4 vCPUs (AMD EPYC).", "r²SCAN relaxation of the glass in the DFT code, 6 runs (120 atoms): 97 to 299 s each on 16 vCPUs (AMD EPYC, Intel Xeon).", "levels of the glass in the DFT code, once with HSE06 and twice with dielectric-dependent PBE0, 6 runs (120 atoms): 149 to 371 s each on 16 vCPUs (AMD EPYC, Intel Xeon).", "melt and quench of the insulator on the channel with PET-MAD, 10 runs (289 atoms): 625 to 1,471 s each on 16 vCPUs (AMD EPYC, Intel Xeon).", "r²SCAN relaxation of the stack in the DFT code, 10 runs (385 atoms): 147 to 243 s each on 16 vCPUs (AMD EPYC)."]}